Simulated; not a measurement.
{"formula": "KTlS3", "space_group": "Cmc2_1", "property": "spin–orbit splittings at the band edges", "method": {"name": "r²SCAN with spin–orbit coupling", "program": "dft", "known_error": "In our tests on 11 semiconductors with no atom heavier than tellurium, r²SCAN's split-off energies were typically 5% under the measured ones (in Carrier and Wei, arXiv:cond-mat/0403409), while its gaps are usually too narrow, and its spin splittings have had only one test against measurement (Sakano et al., arXiv:1205.3005)."}, "notes": ["The bands, and so the gap, were made self-consistent with spin–orbit coupling, with no atom moved.", "Coordinates of k are in the reciprocal axes of the conventional cell.", "The remaining notes are on the crystal's structure and ground state.", "Without spin–orbit coupling, a narrow gap in r²SCAN+rVV10 of a compound of Sb, Te, Hg or Tl can be too wide as well as too narrow.", "With spin–orbit coupling a gap in r²SCAN+rVV10 is usually too narrow, so it needn't be nearer the real one than the gap without."], "structure": {"cell": {"a": 7.192, "b": 10.03, "c": 7.211}, "sites": [["K", "4a", 0, 0.0971, 0], ["Tl", "4a", 0, 0.4261, 0.2006], ["S", "4a", 0, 0.2104, 0.5558], ["S", "8b", 0.2284, 0.167, 0.3864]], "relaxed_in": "r²SCAN+rVV10", "starting_structure": "a calculated one, made by putting other elements into a structure from the Materials Project or the Crystallography Open Database and relaxing it with the learned potential PET-OMat"}, "values": {"r²SCAN_gap_without_the_coupling_eV": 1.08, "r²SCAN_gap_with_the_coupling_eV": 0.9, "valence_top_at": "near k = (0, 0.58, 0)", "conduction_bottom_at": "near k = (0, 0.46, 0)", "valence_spin_splitting_meV": 13, "conduction_spin_splitting_meV": 230}, "ground_state": {"method": "r²SCAN+rVV10", "program": "dft", "energy_above_hull_meV_per_atom": 17, "magnetic_order": "none"}, "notes_on_the_results": {"notes": ["Without the coupling, neither edge is a threefold level that lies clear of the other bands, so no split-off energy is given.", "Spins at the valence edge: the band's two branches lie 13 meV apart, with their spins along [1 0 0]. The edge is a valley away from the k-points at which time reversal makes them meet, so it has no linear coefficient.", "Spins at the conduction edge: the band's two branches lie 233 meV apart, with their spins along [1 0 0]. The edge is a valley away from the k-points at which time reversal makes them meet, so it has no linear coefficient. Of such points the band comes nearest to the edge at Γ, 222 meV higher, near which its branches part by 2αk, with α of 0.38 eV Å along [0 1 0], 0.18 along [1 0 0], and next to nothing at right angles to both."]}, "run_times": {"this_property": ["r²SCAN single point, 2 runs (10 atoms): 5 s (48 k-points) and 8 s (144 k-points) on 4 vCPUs (AMD EPYC).", "r²SCAN single point with band energies, 5 runs (10 atoms, 48 k-points): from 7 s (bands at 15 k-points) to 14 s (bands at 25 k-points) on 4 vCPUs (AMD EPYC), summing to 50 s.", "r²SCAN+SOC single point with band energies (10 atoms, 48 k-points, with a search for the band edges over many further k-points): 36 s on 16 vCPUs (Intel Xeon).", "Together these used 14 vCPU-minutes."]}}